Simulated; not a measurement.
{"formula": "Ti4RhIr", "space_group": "C2/m", "property": "optical response and colour of a metal", "method": {"name": "r²SCAN", "program": "dft", "known_error": "In our tests on 21 metals, its reflectance near 633 nm missed the measured one by 4 percentage points in the median, but by 19 to 28 in copper, TiN and AuAl₂, and in an earlier test by 38 in VN."}, "notes": ["The spectrum is that of independent particles, without local fields or spin–orbit coupling. The free electrons' damping isn't calculated, but taken as 0.1 eV. The transitions between bands are smeared by 0.1 eV, and their lifetimes, which would smooth peaks and dips, are left out.", "A reflectance is a flat surface's at normal incidence, and the colour is that of its mirror reflection in daylight. They and ε are means over polarisations. The film is free-standing and has that mean ε, and the sunlight is AM1.5G. The sphere is far smaller than the wavelength, and a value for a range is a mean over photon energy. The dip is the lowest clear local minimum from 390 to 750 nm, and its place is only rough.", "The lowest plasmon is taken as the first energy at which ε₁ rises through zero with an ε₂ under 2, or under 5 if that zero is sharp. The strongest peak of energy loss can lie far higher. Over 8 eV ε₁ often grazes zero, so the plasmon can be many eV wide, and another zero could have counted. Its energy hasn't been tested against measurement."], "caution": "The crystal's structure or ground state is in some doubt; see the notes after the results.", "structure": {"cell": {"a": 10.243, "b": 3.057, "c": 6.113, "beta": 107.31}, "sites": [["Ti", "4i", 0.3375, 0, 0.6687], ["Ti", "4i", 0.3389, 0, 0.1693], ["Rh", "2a", 0, 0, 0], ["Ir", "2c", 0, 0, 0.5]], "relaxed_in": "r²SCAN", "starting_structure": "a calculated one from the Alexandria database"}, "values": {"unscreened_plasma_energy_of_free_electrons_eV": 3.88, "least_unscreened_plasma_energy_over_polarisations_eV": 3.17, "polarisation_of_plasmon_and_onset": "in the direction in which the crystal conducts best", "lowest_plasmon_eV": 11.48, "interband_onset_eV": null, "reflectance_percent": {"450 nm": 56, "550 nm": 62, "633 nm": 59, "650 nm": 58}, "permittivity_at_633_nm": {"ε1": 8.0, "ε2": 34}, "dip_in_reflectance": {"wavelength_nm": 700, "reflectance_percent": 57}, "interband_ε2": {"0.5 eV": 46, "0.75 eV": 52, "1 eV": 44, "1.25 eV": 34, "1.5 eV": 32, "2 eV": 35, "3 eV": 16, "5 eV": 12}, "colour_CIELAB": {"L*": 82, "a*": -3, "b*": 5, "C*": 6}, "sunlight_absorbed_by_an_opaque_piece_percent": 40, "daylight_through_a_10_nm_film_percent": 13, "width_of_hyperbolic_range_eV": 0.0, "absorption_of_a_small_sphere_in_water_um2_per_um3": {"400 to 700 nm": 11, "700 to 1350 nm": 3.7}, "mean_interband_ε2_from_800_to_2500_nm": 43}, "ground_state": {"method": "r²SCAN", "program": "dft", "energy_above_hull_meV_per_atom": 0, "magnetic_order": "none"}, "notes_on_the_results": {"notes": ["The free electrons' plasma energy is 3.88 eV (4.2 along b, 4.2 along c and 3.2 perpendicular to the bc plane). The plasmon is given for light polarised in the direction in which the crystal conducts best. That polarisation's ε₁ first rises through zero at 0.50 eV, but with an ε₂ of 60 that is too damped to count as a plasmon. The lowest zero that is sharp, or has little loss, is the plasmon at 11.48 eV.", "Up to 8 eV, the mean ε₂ of the transitions between bands has local peaks of 55 at 0.7 eV and 21 at 4.0 eV. For light polarised in the direction in which the crystal conducts best, the ε₂ of the transitions between bands is already over 1 at 0.3 eV, the lowest energy that is looked at, so no onset is given. A clear window, in which it stays under 1 just above the plasmon, is looked for only where the plasmon lies under 5 eV.", "At 633 nm, depending on the polarisation, the reflectance runs from 58 to 60%, a contrast of 2 points.", "The absorption of a small sphere of it in water has no strong, clear peak between 0.5 and 5 eV, but rises to 39 μm² per μm³ by 5 eV. The sphere's plasmon needs ε₁ near −3.5 and a small ε₂.", "From 2.78 eV to 3.37 eV, ε₁ is negative for one polarisation and positive for another, and that is the widest of several such stretches. But to count as hyperbolic it has to be larger in size than ε₂ in both, and no such range is 0.05 eV wide. Within that stretch it comes nearest at 2.97 eV, where ε is −2.7 + 16i along c and 2.6 + 15i perpendicular to the bc plane.", "The remaining notes are on the crystal's structure and ground state.", "Learned potentials relaxed some other structures of this formula and put them higher, and DFT didn't calculate them, so one may still be lower."]}, "run_times": {"this_property": ["r²SCAN single point with independent-particle optics (6 atoms, 800 k-points, 400-point k-mesh for the optics, 101 bands, k·p interpolation between the k-points): 84 s on 4 vCPUs (AMD EPYC)."]}}